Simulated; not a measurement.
{"property": "XPS core-level shifts at a defect", "host": "monoclinic HfO₂", "formula": "HfO2", "space_group": "P2_1/c", "defect": "Ti on a site of Hf next to an interstitial H", "symbol": "Ti_Hf–H_i(+1)", "charge": 1, "series": ["Core-level shifts of Ti in monoclinic HfO₂", "Core-level shifts of the host's atoms around a guest on a site of Hf next to an interstitial H in monoclinic HfO₂"], "method": "Every value is calculated by DFT, and not measured, in the plane-wave PAW program VASP 6.6.1. The cell has 144 sites, on a lattice from r²SCAN in our DFT code, with one mean-value k-point, a cutoff of 410 eV and the PAW files H, Hf_sv_GW, O and Ti_sv. The start is the lowest state of this charge in an earlier search of many sites, shapes and spins, in r²SCAN and HSE06. Its relaxation is in the meta-GGA r²SCAN, as a closed shell. That state's bonds, charges and core levels are used to choose at most three atoms, within 5.5 Å of the defect. On that structure, r²SCAN, the screened hybrid HSE06 and the GGA PBEsol give each one's binding energy as the difference of two total energies (ΔSCF), without and with a whole core hole. Its electron leaves the cell, the valence electrons relax, and the atoms and the other core electrons are held. The hole has no spin, and there is no spin–orbit coupling. Such an energy holds a constant of the PAW file, so only its shift is given, from a reference in the same supercell. Our own code aligns each cell with the perfect one by its far atoms' core levels, and takes out the potential of a charged defect's images, as Kumagai and Oba's point charges (Phys. Rev. B 89, 195205) in the crystal's calculated static permittivity. Bader charges are from critic2, with the smooth valence density summed in the whole density's basins, so they can differ from all-electron ones. The warm-ups start from neutral atoms' density, which in a charged cell draws a harmless warning from VASP's mixer (BRMIX).", "definitions": "A positive shift is to a higher binding energy. It's that between two peaks of one sample, with one Fermi level, in the limit of few defects. A defect that moves the Fermi level also moves all the peaks together, which isn't counted. A charged defect's own potential is counted, with no screening by free carriers or by a nearby defect of the other sign. The initial-state part is from the Kohn–Sham core level in the ground state, and the screening part is the rest, which is negative where the electrons screen the hole better than at the reference. The final state is the one that an SCF with a closed shell reached, and there are no satellites, widths or intensities. Few atoms lie beside a dilute defect, so a shift doesn't show that its peak could be seen. A small v is a vacancy.", "lab_check": "This method missed its lab check, whose mark was a mean miss of 25%. On 36 shifts of a host's atom with one or two known bonds changed, r²SCAN's mean miss was 0.63 eV, or 56% of the measured shifts' mean size (59% in HSE06 and 52% in PBEsol). Of the 34 that were measured at 0.3 eV or more, it gave 33 the right sign and 1 almost no shift, but it gave the smaller shift of Si–H in silicon the wrong sign. All are lines of O, C, Si, Ge or As, so no metal's line was checked, and none was measured at a lone defect in a bulk crystal. They are of the same bond at a surface, at an interface or in a film, where its strain, screening and charge differ. Our shift was too large in 13 of the 14 where our defect was charged (mostly O–H), and too small in 15 of the 22 where it was neutral. On 6 shifts between two forms of a guest, mostly in heavily doped or implanted samples, r²SCAN's mean miss was 2.55 eV (89%), with every sign right. Most of that miss is from two shifts in SiO₂ between forms of opposite charge, which it made about 2.5 times too large.", "known_error": "In our tests in r²SCAN, a cell about twice as large moved 35 shifts at 16 charged defects by a mean 0.02 eV (1.5% of their mean size) and at most 0.08, and 12 shifts at 6 neutral ones by a mean 0.04 eV (6%) and at most 0.15, at a deep defect in silicon. A cutoff of 600 eV with harder PAW files for the light elements moved 20 shifts by a mean 0.01 eV (0.7%). Like atoms' core levels in the perfect cells differ by up to 0.04 eV, and mostly by under 0.01, so a shift of under 0.1 eV means little. Searching 61 defects again, with three times the random moves, found a lower state at 7 of their 183 stable charges (4%).", "notes": ["H has no core level.", "In our tests on a few gas molecules, this PAW file for Hf, with its frozen core, made Hf 4f shifts from the HfO₂ molecule's line about 0.3 eV (19%) larger than all-electron ΔSCF's in PySCF."], "lines": [{"line": "Ti 2p", "atom": "Ti1", "which": "the defect's own Ti", "neighbours_in_r²SCAN": "7 O at 1.86 to 2.33 Å and 1 H at 2.30 Å", "Bader_charge_in_r²SCAN_e": 2.3, "against": "the line of Ti_Hf(0) in the same crystal", "shift_eV": {"r²SCAN": 0.24, "HSE06": 0.23, "PBEsol": 0.23}, "agreement_between_methods": "The three methods agree on the sign. They span 0.01 eV, or 4% of their mean size.", "parts_in_r²SCAN_eV": {"initial_state": 0.22, "screening": 0.02}, "alignment_and_images_included_in_r²SCAN_eV": 0.2, "reference_sites_in_r²SCAN": [{"neighbours": "7 O at 1.89 to 2.31 Å", "Bader_charge_e": 2.32}]}, {"line": "O 1s", "atom": "O3", "which": "an O that is bonded to H, and is on or near a site of its own, 1.0 Å from the nearest part of the defect", "neighbours_in_r²SCAN": "1 H at 0.98 Å, 1 Ti at 2.13 Å and 2 Hf at 2.21 to 2.27 Å", "Bader_charge_in_r²SCAN_e": -1.32, "against": "the line of O on the same kind of site in the perfect crystal", "shift_eV": {"r²SCAN": 2.25, "HSE06": 2.31, "PBEsol": 2.07}, "shift_from_the_mean_line_of_all_its_sites_eV": {"r²SCAN": 2.01, "HSE06": 2.05, "PBEsol": 1.84}, "agreement_between_methods": "The three methods agree on the sign. They span 0.24 eV, or 11% of their mean size.", "parts_in_r²SCAN_eV": {"initial_state": 1.68, "screening": 0.57}, "alignment_and_images_included_in_r²SCAN_eV": 0.15, "reference_sites_in_r²SCAN": [{"share": 0.5, "neighbours": "4 Hf at 2.14 to 2.25 Å", "Bader_charge_e": -1.35, "shift_from_the_mean_eV": 0.24}, {"is_this_atom's": true, "share": 0.5, "neighbours": "3 Hf at 2.04 to 2.14 Å", "Bader_charge_e": -1.29, "shift_from_the_mean_eV": -0.24}]}, {"line": "Hf 4f", "atom": "Hf12", "which": "of the Hf at and around the defect, the one with the largest initial-state shift, which is on or near a site of its own, 2.5 Å from the nearest part of the defect", "neighbours_in_r²SCAN": "7 O at 2.06 to 2.21 Å and 1 H at 2.46 Å", "Bader_charge_in_r²SCAN_e": 2.65, "against": "the line of Hf in the perfect crystal", "shift_eV": {"r²SCAN": 0.41, "HSE06": 0.43, "PBEsol": 0.39}, "agreement_between_methods": "The three methods agree on the sign. They span 0.04 eV, or 10% of their mean size.", "parts_in_r²SCAN_eV": {"initial_state": 0.41, "screening": 0.0}, "alignment_and_images_included_in_r²SCAN_eV": 0.15, "reference_sites_in_r²SCAN": [{"neighbours": "7 O at 2.04 to 2.25 Å", "Bader_charge_e": 2.65}]}], "structure_in_r²SCAN": {"shape": "One Ti lies on a 7-fold site of Hf, with 7 O at 1.86 to 2.33 Å and 1 H at 2.30 Å. One H lies between the sites, with 1 O at 0.98 Å. Those two atoms are 2.30 Å apart.", "largest_force_eV_per_Å": 0.02, "triplet_above_the_closed_shell_at_this_structure_and_k_point_eV": 3.73, "nearest_and_most_shifted_atoms": {"columns": "atom, x, y and z (Å from the defect's middle), Bader charge (e), and initial-state shift (eV; Hf 4f, O 1s and Ti 2p) from its own site in the perfect crystal, or for one of the defect's own atoms from its reference", "rows": ["Ti1 0.477 1.014 0.264 +2.30 +0.22", "H2 -0.477 -1.013 -0.264 +0.64 –", "O3 -1.140 -0.326 -0.058 -1.32 +1.68", "O4 -0.748 2.244 0.924 -1.20 +0.77", "O5 1.935 1.942 -0.691 -1.29 +0.48", "O6 -0.329 1.509 -1.566 -1.25 +0.33", "O7 1.445 -0.707 -0.980 -1.34 +0.13", "O8 1.026 -0.516 1.573 -1.32 +0.23", "O9 1.541 1.924 1.845 -1.31 +0.32", "O10 -0.784 -2.782 0.901 -1.31 +0.27", "O11 -0.873 -1.071 -2.661 -1.30 +0.21", "Hf12 -2.588 -1.809 0.717 +2.65 +0.41", "Hf13 -2.049 0.444 -1.985 +2.66 +0.37", "Hf14 0.853 -2.184 -2.418 +2.64 +0.10", "O15 -0.353 -3.662 -1.674 -1.29 +0.14", "O16 -1.774 -1.082 2.542 -1.29 +0.20", "O17 -3.533 -0.698 -0.938 -1.35 +0.38", "O18 -3.582 -3.285 1.872 -1.35 +0.36"]}, "references": {"Ti_Hf(0)": "One Ti lies on a 7-fold site of Hf, with 7 O at 1.89 to 2.31 Å."}, "primitive_cell_Å": ["5.1136 0.0000 -0.0068", "0.0000 5.1816 0.0000", "-0.8647 0.0000 5.2237"], "supercell_matrix": [[-1, 2, -1], [1, 2, 1], [2, -1, -1]], "nearest_image_Å": 12.4}, "run_times": ["r²SCAN relaxation in VASP, with core levels and a triplet's single point, 2 runs (144 to 145 atoms): 769 to 790 s each on 16 vCPUs (AMD EPYC).", "r²SCAN relaxation of the perfect cell in VASP, with core levels and Bader charges (144 atoms): 341 s on 16 vCPUs (AMD EPYC).", "r²SCAN single point in VASP, and its Bader charges in critic2, 3 runs (144 to 145 atoms): 256 to 400 s each on 16 vCPUs (AMD EPYC).", "r²SCAN single points without a core hole and with each, in VASP, from a semilocal warm-up, 4 runs (144 to 145 atoms): 468 to 1,413 s each on 16 vCPUs (AMD EPYC).", "HSE06 single point without a core hole, in VASP, from a semilocal warm-up, 3 runs (144 to 145 atoms): 1,096 to 2,131 s each on 16 vCPUs (AMD EPYC, Intel Xeon).", "HSE06 single point with a core hole, in VASP, from a semilocal warm-up, 7 runs (144 to 145 atoms): 1,254 to 13,800 s each on 16 vCPUs (AMD EPYC, Intel Xeon).", "PBEsol single points without a core hole and with each, in VASP, from a semilocal warm-up, 4 runs (144 to 145 atoms): 370 to 1,026 s each on 16 vCPUs (AMD EPYC, Intel Xeon).", "PBEsol single point without a core hole, in VASP, from a semilocal warm-up (144 atoms): 222 s on 16 vCPUs (AMD EPYC)."]}